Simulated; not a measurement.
{"formula": "La6HfO12", "space_group": "R-3", "property": "relaxed structure and formation energy", "method": {"name": "r²SCAN", "program": "dft", "known_error": "On oxides and halides in our tests, it missed measured formation enthalpies by 0.07 eV per atom and volumes by 1% on average. Its competing phases and elements may have used one too. Put on one zero, their energies agreed within 0.13 meV per atom in nine of ten, but about one magnetic run in fifty ended in another state."}, "notes": ["A learned potential took the relaxation's first steps, and DFT finished it. No distortion of lower symmetry was looked for, except any that an order of spins or orbitals brings, so the crystal may be unstable against one.", "The values with spin–orbit coupling rest on a further run, with no atom moved and the spins started along c. All the others leave it out.", "The hull is built from a list of measured and predicted phases of these elements, in the same method. Most of those were relaxed by a learned potential and then loosely by DFT, which in a few left the potential's cell as it was.", "In our tests the cohesive energies of 22 transition metals missed by 0.4 eV per atom on average, and a compound carries its elements' errors in proportion.", "The states at the Fermi level are averaged over about 0.1 eV.", "A label such as O1 counts that element's sites, in the structure's order.", "The formation energy is relative to double hcp La, hcp Hf and O₂ molecules.", "Our list of phases has no other structure of this formula, so none was compared.", "Without a U, r²SCAN can turn an insulating oxide or halide with moments into a metal.", "r²SCAN can give a metal moments that are too large, or that the real one lacks, and can choose the wrong order."], "structure": {"cell": {"a": 10.412, "c": 9.898}, "sites": [["La", "18f", 0.0568, 0.2631, 0.657], ["Hf", "3a", 0, 0, 0], ["O", "18f", 0.0427, 0.2278, 0.4029], ["O", "18f", 0.0408, 0.1935, 0.8939]], "relaxed_in": "r²SCAN", "before_relaxation": {"source": "a calculated one from the Alexandria database", "space_group": "R-3", "cell": {"a": 10.444, "c": 9.926}, "sites": [["La", "18f", 0.0533, 0.2608, 0.6549], ["Hf", "3a", 0, 0, 0], ["O", "18f", 0.039, 0.2268, 0.4036], ["O", "18f", 0.0399, 0.1927, 0.8936]]}}, "values": {"formation_energy_eV_per_atom": -3.463, "energy_above_hull_meV_per_atom": 96, "cohesive_energy_eV_per_atom": 6.83, "band_gap_eV": 0.0, "states_at_fermi_level_per_eV_per_atom": 0.47, "unenhanced_sommerfeld_coefficient_mJ_per_K2_per_mol_of_atoms": 1.12, "density_g_per_cm3": 6.45, "volume_Å3_per_atom": 16.3, "magnetic_order": "ferromagnetic", "kind_of_order_is_decided_in_this_method": true, "net_moment_μB_per_formula_unit": 2.0, "formation_energy_with_spin_orbit_eV_per_atom": -3.464, "band_gap_with_spin_orbit_eV": 0.0, "states_at_fermi_level_with_spin_orbit_per_eV_per_atom": 0.48, "dimensions_of_bonding": 3, "is_polar": false, "nearest_neighbours_Å": {"Hf–O": 2.12, "La–O": 2.37}, "neighbours": {"La": "7 O at 2.37 to 2.60 Å", "Hf": "6 O at 2.12 Å [HfO₆ octahedron, angles 82 to 98°]", "O1": "4 La at 2.37 to 2.54 Å", "O2": "1 Hf at 2.12 Å and 3 La (1 at 2.44, 1 at 2.49 and 1 at 2.60 Å)"}, "shortest_distances_of_other_pairs_Å": {"La–Hf": 3.72, "La–La": 3.73}, "lowest_mixture_of_other_formulas": [{"formula": "La2O3", "space_group": "P-3m1", "share_of_atoms": 0.395, "formation_energy_eV_per_atom": -3.683, "structure_is_from": "the Materials Project"}, {"formula": "La2O2(O2)", "space_group": "C2/m", "share_of_atoms": 0.316, "formation_energy_eV_per_atom": -3.141, "structure_is_by_analogy": true}, {"formula": "La2Hf2O7", "space_group": "Fd-3m", "share_of_atoms": 0.289, "formation_energy_eV_per_atom": -3.848, "structure_is_from": "the Materials Project"}], "energy_above_that_mixture_meV_per_atom": 96}, "notes_on_the_results": {"notes": ["Its Fermi level lies about 0.2 eV below a gap of about 4.5 eV, with 2 holes between them for every 19 atoms."]}, "run_times": {"relaxation_and_ground_state": ["The learned potential PET-MAD, first guess at the structure, which DFT may not use (19 atoms): 15 s on 4 vCPUs (AMD EPYC).", "r²SCAN single point, 2 runs (19 atoms): 11 s (100 k-points, light settings) and 18 s (54 k-points, spin-polarised) on 4 vCPUs (AMD EPYC).", "r²SCAN single point, 12 runs (spin-polarised): from 8 s (19 atoms, 100 k-points, light settings) to 53 s (38 atoms, 64 k-points, light settings) on 16 vCPUs (AMD EPYC), summing to 4.4 min.", "r²SCAN relaxation, 2 runs (spin-polarised, 6 steps): 26 s (19 atoms, 162 k-points) and 35 s (38 atoms, 81 k-points) on 16 vCPUs (AMD EPYC).", "r²SCAN single point with band energies, 2 runs (19 atoms, 324 k-points, spin-polarised): 24 s (bands at 22 k-points) and 48 s (bands at 138 k-points) on 16 vCPUs (AMD EPYC).", "r²SCAN single point with density of states (19 atoms, 81 k-points, 648-point k-mesh for the density of states, spin-polarised): 21 s on 16 vCPUs (AMD EPYC).", "r²SCAN+SOC single point with density of states (19 atoms, 81 k-points, 648-point k-mesh for the density of states): 3.9 min on 16 vCPUs (AMD EPYC).", "Together these used 2.9 vCPU-hours."]}}